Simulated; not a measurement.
{"formula": "Tl4SnSe4", "space_group": "P2_1/c", "property": "effective masses", "method": {"name": "r²SCAN+rVV10 without spin–orbit coupling or phonons, as the bare bands' conductivity masses, averaged over each edge's carriers at 300 K", "program": "The DFT code and BoltzTraP2 26.3.1", "known_error": "In our tests against HSE06 with spin–orbit coupling, r²SCAN's mean masses were 8% off for the electrons of 12 semiconductors and 13% off for the holes of nine, which were mostly too light."}, "notes": ["A carrier's mass is the harmonic mean over directions.", "The distance to the next band is the least at one k-point, among the states within 0.1 eV of the edge.", "Spin–orbit coupling on its heavy atoms can change the masses markedly.", "Coordinates of k are in the reciprocal axes of the conventional cell.", "The remaining notes are on the crystal's structure and ground state.", "The gap in r²SCAN+rVV10 is typically 20 to 30% too narrow, by our tests."], "caution": "The crystal's structure or ground state is in some doubt; see the notes after the results.", "values": {"electron_mass_mₑ": 0.72, "electron_masses_by_direction_mₑ": {"at 7° from [101]": 0.42, "along b": 0.73, "at 25° from a": 2.4}, "electron_density_of_states_mass_mₑ": 1.5, "effective_density_of_conduction_states_at_300_K_per_cm3": 4.4e+19, "conduction_bottom_at": "near k = (0.09, 0, −0.15)", "distance_to_the_next_conduction_band_eV": 0.0, "hole_mass_mₑ": 1.2, "hole_masses_by_direction_mₑ": {"at 7° from [101]": 1.1, "along b": 1.2, "at 25° from a": 1.4}, "hole_density_of_states_mass_mₑ": 2.9, "effective_density_of_valence_states_at_300_K_per_cm3": 1.2e+20, "valence_top_at": "near k = (0.23, 0.23, −0.03)", "distance_to_the_next_valence_band_eV": 0.0}, "structure": {"cell": {"a": 8.476, "b": 8.413, "c": 15.85, "beta": 102.65}, "sites": [["Tl", "4e", 0.0332, 0.0235, 0.1227], ["Tl", "4e", 0.2051, 0.1042, 0.6344], ["Tl", "4e", 0.3902, 0.6728, 0.6154], ["Tl", "4e", 0.3995, 0.7013, 0.3658], ["Sn", "4e", 0.2035, 0.1156, 0.3784], ["Se", "4e", 0.0672, 0.6885, 0.2195], ["Se", "4e", 0.1736, 0.6263, 0.97], ["Se", "4e", 0.297, 0.1401, 0.9693], ["Se", "4e", 0.4094, 0.056, 0.2876]], "relaxed_in": "r²SCAN+rVV10", "starting_structure": "a calculated one from the Materials Cloud three-dimensional crystals database, as copied in the data set Massive Atomic Diversity"}, "ground_state": {"method": "r²SCAN+rVV10", "program": "dft", "energy_above_hull_meV_per_atom": 0, "magnetic_order": "none"}, "notes_on_the_results": {"notes": ["The remaining notes are on the crystal's structure and ground state.", "Learned potentials relaxed some other structures of this formula and put them higher, and DFT didn't calculate them, so one may still be lower."]}, "run_times": {"this_property": ["r²SCAN+rVV10 single point with band energies, 7 runs (36 atoms, 12 k-points): from 10 s (bands at 2 k-points) to 3.5 min (bands at 320 k-points) on 16 vCPUs, summing to 13 min.", "BoltzTraP2, band interpolation and Boltzmann transport (36 atoms, 10 bands, 612 irreducible k-points): 12 s on 4 vCPUs (AMD EPYC).", "Together these used 3.5 vCPU-hours."]}}